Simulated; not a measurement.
{"material": "amorphous SiO₂/largely crystalline HfO₂ with an oxide layer of 50% Ge and 50% Ti", "family": "dipole layers between amorphous silica and largely crystalline hafnia", "design": {"dopant": "Ge", "codopant": "Ti", "share": 50}, "added_cations_1e14_per_cm2": {"Ge": 3.63, "Ti": 3.63}, "method": "Learned potentials made this structure. NEP89 quenched the two films, and PET-MAD relaxed them, and then, with every mass set to 25 u, melted the middle of the stack at 5000 K, held it at 3200 K for 4.5 ps, cooled it to 1400 K in 9 ps and then to 100 K, and relaxed it. r²SCAN at 500 eV (PAW, Γ point, dipole correction) then relaxed it for up to 12 steps, towards 0.12 eV/Å. Atoms tagged 0 stayed where the potentials put them, and those tagged 2 moved as one body. The undoped stacks' and crystalline oxides' values were calculated beforehand in the DFT code, with the same PAW files. A threshold shift is the vacuum step of a blank, which is the same stack with a layer of HfO₂, less this stack's.", "check_against_measurements": "This method missed its check: for six elements, differences between mean shifts were 0.32 V off, where 0.25 was allowed and predicting no change gives 0.44. That supports a large change's direction, and not its size. The other quantities are unchecked. No measured shift was compared for Ge. Measured with Ti alone, in other stacks: about +0.25 V for 1 nm of its oxide (Maeng et al., Applied Physics Letters 96, 082905, 2010).", "limits": "There is no silicon channel, gate metal or fixed charge, and the layer was put at the interface by hand. The potentials have no explicit long-range electrostatics. PET-MAD's energies favour large dipoles more than r²SCAN's do, so it probably exaggerates differences between layers. The slab's free faces can set its gap. The melt's height is fixed by an assumed volume for each oxide, which the added thickness mostly repeats.", "note": "This is one small glass. Its step scatters from glass to glass by 0.6 to 1.2 V, depending on the layer, so only the mean of many is a prediction. A state's shares are as the DFT code divides it among the atoms, and another division would give other shares.", "zero_of_the_shifts": "The blank only adds HfO₂ to HfO₂, which should shift nothing, yet its vacuum step lies 0.26 ± 0.05 V from that of the stack with no layer, for an unknown cause. So the zero of these shifts is unsure by about that much, and those from the blank were mostly more negative than the measured ones. This layer's mean shift is negative from the blank and positive from the stack with no layer, so the calculation doesn't show which way it moves a threshold.", "threshold_shift_of_all_cells_V": {"mean": -0.12, "standard_error": 0.07, "cells": 124, "mean_from_the_stack_with_no_layer": 0.134}, "r2SCAN": {"vacuum_step_hafnia_less_silica_eV": -1.351, "slab_gap_eV": 3.179, "highest_filled_state_shares": {"O": 0.95, "Si": 0.0, "Hf": 0.05, "Ti": 0.0, "Ge": 0.0}, "lowest_empty_state_shares": {"O": 0.2, "Si": 0.0, "Hf": 0.04, "Ti": 0.75, "Ge": 0.01}, "threshold_shift_V": -0.326, "largest_force_left_eV_per_angstrom": 0.089, "dopants": {"Ge": {"effective_coordination_number": 3.86, "oxygen_bond_angstrom": 1.747, "share_of_its_oxygens_on_Si": 0.47, "share_of_its_oxygens_on_Hf": 0.47}, "Ti": {"effective_coordination_number": 4.35, "oxygen_bond_angstrom": 1.868, "share_of_its_oxygens_on_Si": 0.31, "share_of_its_oxygens_on_Hf": 0.5}}, "Si_O_Si_bridges": 41, "oxygens_on_one_Si": 14, "O_O_bonds": 0}, "structure_from_the_learned_potentials": {"cell_angstrom": [10.5, 10.5, 29.0], "elements": "O O O O Si O O Si Si Si O O Si O O O O Si Si O O O O O Si Si O Si O O O O O Si Si Si O Si Si Si Si O O O O O O Si O O O O O O O O O O Si Si Si O O Si O O Si O O O Si O O O Hf O O Hf O O O Hf O O Hf O Hf Hf O O O O Hf Hf Hf O O O Hf Hf O O O O O O O Hf Hf Hf Hf O O Hf Hf O O O O Hf O O Hf Hf O Hf O Hf O O O Hf O O O O O O Hf O O O O O O Ti O O O Ti Ge O Ge O O O Ge O O Ti O O Ti O O O O Ge", "tags": "010010111110011101101110100110101000000001110010011010100001000001101110212112121222212221121112211222222211111112221111121121121212121222221211111111111111111111111111", "positions_angstrom": [[6.782, 2.084, 7.43], [9.353, 7.87, 10.818], [2.41, 1.189, 8.228], [6.141, 0.869, 5.191], [10.393, 7.075, 11.82], [6.708, 7.78, 6.459], [4.512, 7.412, 11.924], [9.147, 1.138, 11.839], [10.285, 5.079, 9.706], [5.292, 7.409, 10.488], [9.532, 7.206, 15.539], [4.824, 8.987, 5.312], [7.979, 6.825, 6.877], [4.626, 2.347, 12.102], [4.768, 6.186, 9.626], [0.612, 6.012, 10.786], [10.348, 5.186, 8.113], [2.425, 0.413, 9.68], [8.338, 7.082, 9.805], [9.706, 1.882, 7.833], [2.074, 9.378, 9.296], [6.126, 9.745, 11.726], [8.726, 5.496, 9.978], [5.014, 4.557, 7.628], [5.206, 10.207, 10.481], [10.426, 5.354, 6.497], [1.465, 5.712, 6.045], [9.403, 5.861, 14.625], [4.986, 8.799, 9.714], [2.702, 5.34, 8.323], [0.32, 3.588, 9.937], [10.083, 3.88, 5.941], [8.251, 4.856, 15.095], [9.359, 0.531, 8.667], [7.016, 2.098, 5.818], [4.957, 0.007, 5.919], [5.346, 5.989, 5.369], [6.513, 0.741, 8.288], [1.21, 9.049, 7.951], [5.143, 7.518, 5.979], [9.977, 2.309, 6.287], [6.894, 7.266, 10.476], [7.647, 1.209, 12.453], [9.632, 6.251, 13.055], [9.336, 6.486, 6.002], [7.905, 10.429, 8.306], [3.722, 0.321, 10.647], [2.366, 6.455, 7.196], [0.948, 1.643, 5.952], [5.305, 0.274, 13.801], [6.002, 0.931, 9.779], [7.331, 5.355, 7.066], [0.916, 8.143, 12.468], [8.602, 1.874, 5.478], [3.944, 3.79, 10.087], [1.222, 7.476, 7.741], [6.362, 3.542, 5.418], [3.753, 7.246, 6.842], [2.174, 0.802, 6.632], [4.023, 6.432, 13.131], [5.979, 4.816, 6.347], [10.334, 9.829, 8.226], [5.356, 10.391, 7.517], [4.13, 4.898, 8.944], [1.809, 9.721, 6.604], [4.468, 4.951, 12.547], [3.853, 3.697, 11.714], [3.577, 0.885, 5.811], [9.19, 0.946, 10.228], [4.494, 7.128, 14.533], [6.717, 10.496, 13.036], [8.545, 7.534, 8.197], [7.645, 5.558, 21.983], [7.642, 6.924, 18.251], [2.394, 6.677, 22.279], [7.908, 1.9, 18.004], [7.808, 4.447, 18.01], [9.396, 1.426, 22.28], [9.48, 6.959, 20.189], [7.643, 8.084, 21.791], [0.297, 4.318, 17.815], [4.144, 4.094, 23.379], [4.135, 2.837, 21.796], [5.894, 8.05, 23.742], [2.393, 1.428, 22.281], [9.485, 2.613, 15.952], [5.896, 6.676, 22.274], [4.143, 9.343, 23.377], [2.396, 5.243, 23.809], [9.484, 4.216, 19.963], [1.838, 2.692, 15.907], [0.641, 8.084, 21.793], [7.5, 8.335, 19.721], [7.579, 3.182, 16.278], [4.126, 2.788, 19.731], [5.897, 5.242, 23.803], [0.642, 2.834, 21.798], [5.825, 9.315, 19.501], [4.178, 8.154, 19.693], [5.895, 1.426, 22.279], [9.395, 2.799, 23.751], [2.391, 8.05, 23.749], [5.894, 10.49, 23.806], [2.395, 10.492, 23.807], [4.143, 0.311, 21.987], [7.643, 2.834, 21.795], [9.19, 9.467, 19.58], [9.393, 5.696, 18.592], [6.014, 5.63, 18.237], [7.621, 2.97, 19.692], [0.713, 8.266, 19.603], [0.218, 7.171, 17.985], [8.658, 9.86, 16.814], [0.644, 9.339, 23.378], [7.645, 9.338, 23.376], [9.395, 10.489, 23.807], [2.345, 7.1, 20.126], [0.739, 1.621, 18.23], [4.532, 7.187, 17.811], [9.465, 0.553, 18.346], [5.822, 6.808, 20.125], [7.645, 0.309, 21.989], [3.723, 3.288, 16.391], [4.191, 8.323, 16.171], [9.393, 8.047, 23.745], [0.834, 3.122, 19.653], [0.633, 9.669, 17.892], [7.646, 4.092, 23.376], [5.95, 1.767, 20.193], [9.393, 5.241, 23.805], [6.947, 1.431, 15.617], [0.645, 4.091, 23.382], [2.404, 1.59, 20.17], [5.893, 2.802, 23.747], [2.57, 4.056, 19.467], [0.645, 0.308, 21.988], [0.646, 5.556, 21.989], [2.393, 2.801, 23.753], [9.396, 6.675, 22.276], [4.136, 8.086, 21.793], [9.315, 1.646, 20.129], [4.143, 5.56, 21.988], [3.712, 1.888, 17.92], [7.583, 9.652, 14.115], [3.004, 5.131, 16.171], [2.353, 0.368, 18.191], [5.893, 9.238, 16.273], [2.272, 3.441, 12.128], [1.356, 1.152, 10.626], [0.135, 8.457, 16.362], [0.931, 2.714, 11.283], [3.156, 9.927, 16.868], [1.99, 6.03, 15.136], [2.425, 6.142, 13.449], [5.607, 4.18, 16.767], [4.188, 2.538, 14.716], [7.27, 10.202, 15.778], [5.717, 4.183, 19.539], [0.398, 5.068, 15.105], [3.924, 1.338, 13.441], [1.908, 7.638, 15.845], [2.606, 9.527, 19.454], [0.886, 9.776, 13.311], [10.008, 2.469, 12.267], [9.927, 10.41, 12.523], [2.368, 0.335, 13.328], [0.393, 9.633, 15.048], [0.404, 3.503, 16.259]]}, "structure_after_r2SCAN": {"cell_angstrom": [10.5, 10.5, 29.0], "elements": "O O O O Si O O Si Si Si O O Si O O O O Si Si O O O O O Si Si O Si O O O O O Si Si Si O Si Si Si Si O O O O O O Si O O O O O O O O O O Si Si Si O O Si O O Si O O O Si O O O Hf O O Hf O O O Hf O O Hf O Hf Hf O O O O Hf Hf Hf O O O Hf Hf O O O O O O O Hf Hf Hf Hf O O Hf Hf O O O O Hf O O Hf Hf O Hf O Hf O O O Hf O O O O O O Hf O O O O O O Ti O O O Ti Ge O Ge O O O Ge O O Ti O O Ti O O O O Ge", "tags": "010010111110011101101110100110101000000001110010011010100001000001101110212112121222212221121112211222222211111112221111121121121212121222221211111111111111111111111111", "positions_angstrom": [[6.782, 2.084, 7.43], [9.411, 7.858, 10.802], [2.41, 1.189, 8.228], [6.141, 0.869, 5.191], [10.482, 7.074, 11.777], [6.708, 7.78, 6.459], [4.583, 7.413, 11.873], [9.232, 1.149, 11.835], [10.362, 5.075, 9.701], [5.36, 7.393, 10.441], [9.712, 7.122, 15.476], [4.824, 8.987, 5.312], [7.979, 6.825, 6.877], [4.709, 2.306, 12.039], [4.782, 6.187, 9.595], [0.714, 6.036, 10.732], [10.348, 5.186, 8.113], [2.47, 0.397, 9.674], [8.394, 7.054, 9.8], [9.706, 1.882, 7.833], [2.085, 9.373, 9.289], [6.262, 9.706, 11.638], [8.806, 5.477, 10.007], [5.014, 4.557, 7.628], [5.273, 10.173, 10.448], [10.426, 5.354, 6.497], [1.465, 5.712, 6.045], [9.567, 5.789, 14.556], [5.083, 8.779, 9.65], [2.702, 5.34, 8.323], [0.441, 3.599, 9.928], [10.083, 3.88, 5.941], [8.425, 4.777, 15.027], [9.359, 0.531, 8.667], [7.016, 2.098, 5.818], [4.957, 0.007, 5.919], [5.346, 5.989, 5.369], [6.513, 0.741, 8.288], [1.21, 9.049, 7.951], [5.143, 7.518, 5.979], [9.977, 2.309, 6.287], [6.949, 7.195, 10.472], [7.731, 1.19, 12.448], [9.759, 6.204, 12.993], [9.336, 6.486, 6.002], [7.905, 10.429, 8.306], [3.775, 0.247, 10.632], [2.366, 6.455, 7.196], [0.948, 1.643, 5.952], [5.412, 0.161, 13.727], [6.01, 0.949, 9.773], [7.331, 5.355, 7.066], [1.004, 8.136, 12.433], [8.602, 1.874, 5.478], [3.954, 3.78, 10.073], [1.222, 7.476, 7.741], [6.362, 3.542, 5.418], [3.753, 7.246, 6.842], [2.174, 0.802, 6.632], [4.152, 6.401, 13.065], [5.979, 4.816, 6.347], [10.334, 9.829, 8.226], [5.356, 10.391, 7.517], [4.13, 4.898, 8.944], [1.809, 9.721, 6.604], [4.597, 4.917, 12.5], [3.936, 3.667, 11.698], [3.577, 0.885, 5.811], [9.252, 0.947, 10.228], [4.667, 7.055, 14.463], [6.837, 10.425, 12.973], [8.545, 7.534, 8.197], [7.85, 5.397, 21.881], [7.852, 6.788, 18.15], [2.598, 6.516, 22.178], [8.109, 1.771, 17.902], [7.999, 4.308, 17.915], [9.6, 1.264, 22.179], [9.688, 6.812, 20.09], [7.848, 7.923, 21.689], [0.49, 4.188, 17.699], [4.348, 3.932, 23.278], [4.34, 2.676, 21.695], [6.098, 7.889, 23.641], [2.598, 1.267, 22.179], [9.658, 2.519, 15.839], [6.1, 6.515, 22.173], [4.347, 9.182, 23.276], [2.601, 5.082, 23.708], [9.677, 4.079, 19.861], [2.022, 2.611, 15.754], [0.845, 7.922, 21.692], [7.708, 8.185, 19.63], [7.747, 3.07, 16.176], [4.328, 2.657, 19.636], [6.101, 5.081, 23.701], [0.846, 2.673, 21.696], [6.035, 9.164, 19.422], [4.391, 8.01, 19.6], [6.099, 1.265, 22.178], [9.599, 2.637, 23.649], [2.596, 7.889, 23.647], [6.098, 10.329, 23.704], [2.599, 10.331, 23.705], [4.348, 0.15, 21.885], [7.848, 2.673, 21.693], [9.372, 9.327, 19.469], [9.588, 5.56, 18.489], [6.215, 5.512, 18.129], [7.809, 2.829, 19.586], [0.931, 8.11, 19.516], [0.413, 7.04, 17.892], [8.865, 9.75, 16.711], [0.848, 9.178, 23.276], [7.849, 9.177, 23.274], [9.599, 10.328, 23.706], [2.552, 6.955, 20.02], [0.939, 1.497, 18.113], [4.744, 7.073, 17.711], [9.665, 0.422, 18.255], [6.027, 6.653, 20.021], [7.849, 0.148, 21.887], [3.9, 3.199, 16.293], [4.406, 8.237, 16.099], [9.598, 7.886, 23.644], [1.022, 2.981, 19.557], [0.848, 9.535, 17.837], [7.85, 3.931, 23.274], [6.148, 1.632, 20.084], [9.598, 5.08, 23.703], [7.142, 1.309, 15.517], [0.849, 3.93, 23.28], [2.609, 1.432, 20.059], [6.097, 2.64, 23.646], [2.75, 3.919, 19.414], [0.849, 0.146, 21.886], [0.851, 5.395, 21.887], [2.597, 2.64, 23.651], [9.6, 6.514, 22.174], [4.34, 7.925, 21.691], [9.524, 1.499, 20.026], [4.348, 5.399, 21.886], [3.888, 1.803, 17.813], [7.719, 9.544, 14.006], [3.181, 5.05, 16.073], [2.552, 0.245, 18.126], [6.113, 9.124, 16.199], [2.363, 3.431, 12.158], [1.45, 1.159, 10.654], [0.333, 8.356, 16.298], [1.025, 2.725, 11.286], [3.366, 9.821, 16.791], [2.153, 5.956, 15.062], [2.553, 6.132, 13.374], [5.787, 4.081, 16.656], [4.422, 2.455, 14.643], [7.476, 10.087, 15.682], [5.903, 4.042, 19.413], [0.567, 4.991, 15.008], [4.054, 1.265, 13.381], [2.07, 7.562, 15.77], [2.832, 9.383, 19.371], [0.989, 9.763, 13.281], [10.08, 2.494, 12.243], [10.026, 10.434, 12.528], [2.475, 0.307, 13.302], [0.555, 9.59, 15.024], [0.582, 3.402, 16.13]]}, "run_times": ["melt and quench of 2 cells with the learned potential PET-MAD, 64 runs (168 atoms): 2,103 to 5,665 s each on 4 vCPUs (AMD EPYC, Intel Xeon).", "r²SCAN relaxation, 126 runs (168 atoms): 106 to 608 s each on 16 vCPUs (AMD EPYC, Intel Xeon).", "HSE06 single point, 4 runs (168 atoms): 455 to 755 s each on 16 vCPUs (AMD EPYC)."]}